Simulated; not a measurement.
{"formula": "Tl3WI2Cl6", "space_group": "P-1", "property": "relaxed structure and formation energy", "method": {"name": "r²SCAN+U+rVV10 (U = 3 eV on W)", "program": "dft", "known_error": "On oxides and halides with a U in our tests, it missed measured formation enthalpies by 0.03 eV per atom and volumes by 2% on average. Its competing phases and elements may have used any of our builds. Put on one zero, their energies agreed within 0.13 meV per atom in nine of ten, but about one magnetic run in fifty ended in another state."}, "notes": ["A learned potential took the relaxation's first steps, and DFT finished it. No distortion of lower symmetry was looked for, except any that an order of spins or orbitals brings, so the crystal may be unstable against one.", "The hull is built from a list of measured and predicted phases of these elements, in the same method. Most of those were relaxed by a learned potential and then loosely by DFT, which in a few left the potential's cell as it was.", "The energies of the metals with a U, and of O₂, F₂ and Cl₂, each have a shift that is fitted to measured formation enthalpies.", "A label such as Tl1 counts that element's sites, in the structure's order.", "The formation energy is relative to hcp Tl, W's fitted energy, solid I₂ and Cl₂'s fitted energy.", "Our list of phases has no other structure of this formula, so none was compared.", "The formation energy isn't corrected for spin–orbit coupling.", "The magnetic orders were compared without spin–orbit coupling, which is strong on W, and can change which is lowest.", "r²SCAN+U+rVV10 can choose the wrong magnetic order, or give one to a crystal that really has none.", "With a U, an order of the d orbitals can distort a crystal far more than it really does."], "caution": "Some of these results are doubtful; see the notes after them.", "values": {"formation_energy_eV_per_atom": -0.881, "energy_above_hull_meV_per_atom": 122, "band_gap_eV": 0.0, "states_at_fermi_level_per_eV_per_atom": 0.03, "unenhanced_sommerfeld_coefficient_mJ_per_K2_per_mol_of_atoms": 0.08, "density_g_per_cm3": 5.53, "volume_Å3_per_atom": 31.59, "magnetic_order": "ferromagnetic", "kind_of_order_is_decided_in_this_method": false, "net_moment_μB_per_formula_unit": 1.0, "band_gap_with_spin_orbit_eV": 0.0, "states_at_fermi_level_with_spin_orbit_per_eV_per_atom": null, "dimensions_of_bonding": 3, "is_polar": false, "nearest_neighbours_Å": {"W–Cl": 2.28, "Tl–Cl": 3.1, "Tl–I": 3.43}, "neighbours": {"Tl1": "2 Cl at 3.10 Å (180° apart) and 4 I (2 at 3.43 and 2 at 3.64 Å)", "Tl2": "6 Cl (2 at 3.38, 2 at 3.67 and 2 at 3.86 Å), 4 I (2 at 3.43 and 2 at 3.84 Å) and 2 Tl at 3.87 Å [2 more Cl at 4.59 Å]", "Tl3": "4 Cl (2 at 3.23 and 2 at 3.31 Å) and 2 I at 3.47 Å [4 more Cl at 3.93 to 4.01 Å]", "W": "6 Cl (2 at 2.28, 2 at 2.38 and 2 at 2.39 Å) [WCl₆ octahedron]", "I": "5 Tl at 3.43 to 3.84 Å", "Cl1": "1 W at 2.39 Å and 2 Tl at 3.23 and 3.38 Å", "Cl2": "1 W at 2.38 Å and 3 Tl (1 at 3.10, 1 at 3.31 and 1 at 3.67 Å)", "Cl3": "1 W at 2.28 Å and 1 Tl at 3.86 Å (W–Cl–Tl 89°)"}, "lowest_mixture_of_other_formulas": [{"formula": "Tl2WCl6", "space_group": "Fm-3m", "share_of_atoms": 0.75, "formation_energy_eV_per_atom": -1.171, "structure_is_from": "the Materials Project"}, {"formula": "TlI3", "space_group": "Pnma", "share_of_atoms": 0.167, "formation_energy_eV_per_atom": -0.383, "structure_is_from": "the Materials Project"}, {"formula": "TlI", "space_group": "Cmcm", "share_of_atoms": 0.083, "formation_energy_eV_per_atom": -0.724, "structure_is_from": "the Materials Project"}], "energy_above_that_mixture_meV_per_atom": 122}, "structure": {"cell": {"a": 5.785, "b": 7.733, "c": 8.902, "alpha": 74.11, "beta": 82.79, "gamma": 84.21}, "sites": [["Tl", "1a", 0, 0, 0], ["Tl", "1c", 0, 0.5, 0], ["Tl", "1f", 0.5, 0, 0.5], ["W", "1g", 0, 0.5, 0.5], ["I", "2i", 0.4751, 0.2065, 0.1028], ["Cl", "2i", 0.0901, 0.7252, 0.6171], ["Cl", "2i", 0.1856, 0.2687, 0.6916], ["Cl", "2i", 0.3386, 0.5304, 0.3374]], "relaxed_in": "r²SCAN+U+rVV10 (U = 3 eV on W)", "before_relaxation": {"source": "a calculated one from the Alexandria database", "space_group": "C2/m", "cell": {"a": 17.13, "b": 8.761, "c": 5.695, "beta": 90.57}, "sites": [["Tl", "2a", 0, 0, 0], ["Tl", "4f", 0.25, 0.25, 0.5], ["W", "2d", 0, 0.5, 0.5], ["I", "4i", 0.1975, 0, 0.0481], ["Cl", "4i", 0.3913, 0, 0.7442], ["Cl", "8j", 0.0614, 0.3097, 0.7274]]}}, "notes_on_the_results": {"notes": ["The values with spin–orbit coupling rest on a further run, with no atom moved and the spins started along c. All the others leave it out. The states vary steeply with energy near the Fermi level, so their average can be far from the density at that level itself.", "The states at the Fermi level are averaged over about 0.1 eV. Its bands overlap so little that this average may be what gives it most of them, so they and the Sommerfeld coefficient are only rough.", "The crystal's relaxation moved far from the starting structure.", "The crystal's relaxation began in space group C2/m with 12 atoms in the primitive cell, and didn't keep that symmetry.", "Through its 4 I and 2 Cl, Tl1 shares faces with 2 Tl, edges with 4 Tl, and corners with 6 Tl (Tl–I–Tl 104 to 153°) and 2 W. Through its 4 I and 6 Cl, Tl2 shares faces with 2 Tl and 2 W, edges with 4 Tl, and corners with 8 Tl. Through its 2 I and 4 Cl, Tl3 shares edges with 4 Tl, and corners with 6 Tl (Tl–I/Cl–Tl 104 to 159°) and 4 W. Through its 6 Cl, W shares faces with 2 Tl, and corners with 6 Tl.", "The magnetic order is undecided, since the lowest states are too close to rank with confidence.", "Occupations of the d shells' natural orbitals, out of 1 for each spin, with U = 3 eV on W: W, majority 0.98, 0.48, 0.46, 0.41, 0.34 and minority 0.42, 0.40, 0.26, 0.25, 0.18.", "The electrons with a U may settle in several states, and this is the lowest that a search found in this cell. The orbitals with a U have less symmetry than the starting structure, and the atoms were free to follow.", "Any gap is under 0.05 eV, as the valence and conduction bands touch or nearly do. They are at most 0.03 eV apart.", "With spin–orbit coupling it has no gap, as the valence and conduction bands, of both spins together, overlap by at least 0.04 eV.", "The crystal comes out as a metal with its U, which suits insulators: a U favours moments, and an order of charges or orbitals that would open a gap can be missed."]}, "run_times": {"relaxation_and_ground_state": ["The learned potential PET-MAD, first guess at the structure, which DFT may not use (12 atoms): 10 s on 4 vCPUs (AMD EPYC).", "r²SCAN+U+rVV10 single point, 8 runs (12 atoms, spin-polarised): from 8 s (18 k-points, light settings) to 30 s (24 k-points) on 4 vCPUs, summing to 1.9 min.", "r²SCAN+U+rVV10 single point, 25 runs: from 10 s (12 atoms, 24 k-points, spin-polarised) to 44 s (24 atoms, 45 k-points, spin-polarised, light settings) on 16 vCPUs (Intel Xeon), summing to 9.6 min.", "r²SCAN+U+rVV10 search for the lowest filling of the orbitals, 3 runs (12 atoms, spin-polarised, light settings): from 23 s (8 k-points) to 6.9 min (9 k-points) on 4 vCPUs, summing to 12 min.", "r²SCAN+U+rVV10 relaxation, 5 runs (spin-polarised): from 62 s (12 atoms, 270 k-points, 2 steps) to 4.8 min (12 atoms, 48 k-points, 23 steps) on 16 vCPUs (Intel Xeon), summing to 12 min.", "r²SCAN+U+rVV10 single point with band energies, 3 runs (12 atoms, 270 k-points, spin-polarised): from 22 s (bands at 3 k-points) to 32 s (bands at 215 k-points) on 16 vCPUs (AMD EPYC), summing to 79 s.", "r²SCAN+U+rVV10 single point with density of states (12 atoms, 60 k-points, 480-point k-mesh for the density of states, spin-polarised): 35 s on 16 vCPUs (AMD EPYC).", "r²SCAN+U+rVV10+SOC single point with density of states (12 atoms, 60 k-points, 480-point k-mesh for the density of states): 14 min on 16 vCPUs (Intel Xeon).", "r²SCAN+U+rVV10+SOC single point with band energies (12 atoms, 60 k-points, bands at 15 k-points): 32 s on 16 vCPUs (AMD EPYC).", "Together these used 11 vCPU-hours."]}}